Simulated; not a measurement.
{"what": "Modifying a surface, as before an etch: added Cl, on Ge(111), with one Cl on each top Ge atom", "coverage": "4 Cl atoms in the cell, which is 3.2 per nm², or 4/9 for each (1×1) cell of the unreconstructed face", "series": "The coverage changes, through 2, 4, 6, 8 and 12 in the cell.", "method": "Plane-wave PAW DFT in our DFT code, with a smooth cutoff centred on 570 eV, a Γ-centred 3×3 mesh, a dipole correction, and Gaussian smearing of 0.02 eV, extrapolated to zero. Slabs and gases were relaxed in r²SCAN+rVV10. RPBE, rev-vdW-DF2 and HSE06 are single points on the r²SCAN+rVV10 structures and lattice, and of those only rev-vdW-DF2 has dispersion. The cell keeps the untreated lattice, so a modified layer can be strained. Energies have no zero-point, thermal or spin–orbit terms, and none is a barrier. Each slab's energy had a search for lower electronic states, spin-polarised ones included (a lighter one in HSE06). Each gas is the lowest of a few shapes, in each functional's own lowest spin, which needn't be the measured ground state.", "starting_surface": "Cl₉Ge₅₄H₉, over 124.7 Å². The slab was cut from the bulk crystal, with 3 bilayers and an H-capped back. The lowest bilayer and its H are held.", "search": "Basin hopping with short anneals, on the learned potentials PET-MAD-XS and PET-MAD-S (1.6), which have no spin, tried 3,614 structures, with the added atoms on the surface, in its bonds and beneath it. From the lowest, 200 more were tried on another learned potential. In at least one round the lowest there didn't count, as part of its layer had come off or stood too high. The lowest structures on like materials were also tried here, first on a learned potential. The surface's own atoms could move, but none was added or lost. A structure didn't count if a molecule had come off, if two like added atoms had bonded, if one lay among the held atoms, or if it stood over 6 Å above the starting top. DFT calculated 17 of them and relaxed 4, with PET-MAD-S choosing the optimiser's steps. The lowest in this cell needn't be the real surface's form, nor one that it can reach.", "known_errors": "This kind's check against measurements passed for structures, and missed for energies and levels. In r²SCAN+rVV10, 25 bond lengths of adatoms on metals, Si and Ge were off by a mean 1.3% (0.03 Å), and the commonest site was right in all 30 layers, though for I on Ni(100) the lowest structure was a rebuilt one, and not the measured overlayer. It overbound H, O, Cl and I on metals by a mean 12% of the bond to the free atom (0.41 eV in 14 cases, against a mark of 8%), and by 28% in the four with a halogen. On those 14, rev-vdW-DF2 erred by 12% and RPBE by 5%. They take the lowest calculated coverage, which can be below the measured one. In r²SCAN+rVV10, eight changes of a work function, ionisation energy or electron affinity were off by a mean 38% (0.51 eV, against a mark of 25%), and 11 of 12 measured signs were right. The largest error was 87% (2.6 eV), for O on diamond, where the search found a rebuilt layer that the real surface needn't have. No binding energy was checked on a semiconductor. Against nine measured enthalpies of reactions among main-group gases, the bare electronic energies were off by a mean 2% (0.16 eV) in r²SCAN+rVV10, 8% in RPBE, 5% in rev-vdW-DF2 and 2% in HSE06. Against four of tungsten's fluorides, which also lack spin–orbit coupling, r²SCAN+rVV10 overbound by a mean 7% (0.9 eV). Removal energies haven't been checked against measurements, and aren't etch rates. They can jump by several eV between coverages, with how well the hole heals. Of about 1,600 whose remaining atoms another calculation also reached, a fifth were over 10% lower with the rest in its lowest known form. RPBE's removal energies can be far below the others'. In one test each on Si, TiN and HfO₂, relaxing the slabs in RPBE at its own volume raised them by 1, 5 and 19% (up to 0.65 eV), which closed under a fifth of that difference. A second search, twice as hard and from another seed, ended over 0.05 eV a cell above or below the first in 3 of 78 plain overlayers, and in 33 of 76 rebuilt layers. Those 33 differed by a median 3% of the mean reaction energy (0.04 eV), and four by over 10%. On the same structures and one k-point, VASP differed from our DFT code by a mean 0.7% in both 173 reaction energies (0.01 eV) and 100 removal energies (0.03 eV). Lower structures can still have been missed. A rebuilt layer's shift of levels depends on the structure that its search ended in, which all the methods share. In 76 such layers a second search moved it by a mean 22% (0.24 eV) in r²SCAN+rVV10, and by up to 2 eV, with a change of sign. It moved 78 plain overlayers' shifts by a mean 4%, and seven of those by 0.05 to 0.5 eV. ", "doubts": ["Some of these results are doubtful; see the notes after them."], "lowest_structure_in_r²SCAN+rVV10": "Back bonds broken in the cell: 3. Added atoms that lie beneath a neighbour: 0. Atoms other than H, N, O, S and halogens that lie over 1.2 Å from the starting places that they best match: 2 Ge (up to 5.1 Å; 2 lifted by over 1.5 Å, and at most 4.1).", "reaction_energies_eV (negative is downhill)": [{"reaction": "1/2 Cl₂(g) → Cl(surface)", "mean_from_the_starting_surface": {"r²SCAN+rVV10": -0.78, "RPBE": -0.57, "rev-vdW-DF2": -0.84, "HSE06": -0.54}, "methods_on_its_sign": "they agree", "mean_from_2_to_4_in_the_cell": {"r²SCAN+rVV10": -0.97, "RPBE": -0.98, "rev-vdW-DF2": -1.05, "HSE06": -0.79}}, {"reaction": "Cl(g) → Cl(surface)", "mean_from_the_starting_surface": {"r²SCAN+rVV10": -2.09, "RPBE": -1.86, "rev-vdW-DF2": -2.25, "HSE06": -1.85}, "methods_on_its_sign": "they agree"}, {"reaction": "HCl(g) → Cl(surface) + 1/2 H₂(g)", "mean_from_the_starting_surface": {"r²SCAN+rVV10": 0.18, "RPBE": 0.34, "rev-vdW-DF2": 0.02, "HSE06": 0.44}, "methods_on_its_sign": "too near zero to tell"}], "taking_off_an_atom": {"about": "The energy to take one atom of the surface into the gas, alone or with ligands from within 5 Å. PET-MAD-S ranked up to 12 unlike atoms that have enough within that reach, mostly with only their own and the nearest others, and DFT relaxed what the easiest of those left behind. That had no further search, so each value is an upper bound on its reaction's energy in this cell. A lone atom was taken from a modified site. Bonds and moves are net changes, since a like atom can drop into the hole. Only these products were tried.", "from_this_surface": [{"leaves_as": "GeCl₃(g)", "its_unpaired_electrons_in_r²SCAN+rVV10": 1, "energy_eV": {"r²SCAN+rVV10": 2.42, "RPBE": 1.14, "rev-vdW-DF2": 1.85, "HSE06": 2.17}, "methods_on_the_sign": "they agree", "bonds_cut": {"Ge–Ge": 1}, "its_ligands": "It had 3 of its 3 ligands already.", "atoms_tried": 1, "largest_move_of_the_rest_Å": 0.4, "doubts": ["Some of these results are doubtful; see the notes after them."], "with_the_rest_in_its_lowest_known_form": {"about": "Another calculation reached a lower structure of the remaining atoms, by taking GeCl off the surface with added Cl (2 in the cell). Getting there from this one may take several hops, which weren't calculated.", "energy_eV": {"r²SCAN+rVV10": 1.93, "RPBE": 0.9, "rev-vdW-DF2": 1.73, "HSE06": 1.48}, "doubts": ["Some of these results are doubtful; see the notes after them."], "notes_on_the_results": {"doubts": ["It has little or no gap in r²SCAN+rVV10, and the mesh was chosen for a slab with one."]}}, "notes_on_the_results": {"doubts": ["It has little or no gap in r²SCAN+rVV10, and the mesh was chosen for a slab with one."]}}, {"leaves_as": "GeCl₂(g)", "its_unpaired_electrons_in_r²SCAN+rVV10": 0, "energy_eV": {"r²SCAN+rVV10": 0.94, "RPBE": 0.12, "rev-vdW-DF2": 0.63, "HSE06": 0.55}, "methods_on_the_sign": "they agree", "bonds_cut": {"Ge–Ge": 1, "Ge–Cl": 1}, "net_bonds_gained_by_the_rest": {"Ge–Cl": 1}, "its_ligands": "It had 2 of its 2 ligands already.", "atoms_tried": 1, "largest_move_of_the_rest_Å": 2.01, "doubts": ["Some of these results are doubtful; see the notes after them."], "notes_on_the_results": {"doubts": ["It has little or no gap in r²SCAN+rVV10, and the mesh was chosen for a slab with one."]}}, {"leaves_as": "GeCl₄(g)", "its_unpaired_electrons_in_r²SCAN+rVV10": 0, "energy_eV": {"r²SCAN+rVV10": 1.2, "RPBE": -0.02, "rev-vdW-DF2": 1.01, "HSE06": 0.53}, "methods_on_the_sign": "too near zero to tell", "bonds_cut": {"Ge–Ge": 1, "Ge–Cl": 1}, "net_bonds_gained_by_the_rest": {"Ge–Cl": 1}, "its_ligands": "It had 3 of its 4 ligands, and took 1 from other atoms.", "atoms_tried": 1, "largest_move_of_the_rest_Å": 1.02, "doubts": ["Some of these results are doubtful; see the notes after them."], "with_the_rest_in_its_lowest_known_form": {"about": "Another calculation reached a lower structure of the remaining atoms, by taking GeO off the surface with added O (1 in the cell). Getting there from this one may take several hops, which weren't calculated.", "energy_eV": {"r²SCAN+rVV10": -0.1, "RPBE": -0.99, "rev-vdW-DF2": 0.14, "HSE06": -0.79}, "doubts": ["Some of these results are doubtful; see the notes after them."], "notes_on_the_results": {"doubts": ["It has little or no gap in r²SCAN+rVV10, and the mesh was chosen for a slab with one."]}}, "notes_on_the_results": {"doubts": ["It has little or no gap in r²SCAN+rVV10, and the mesh was chosen for a slab with one."]}}], "from_the_starting_surface": [{"leaves_as": "GeCl(g)", "its_unpaired_electrons_in_r²SCAN+rVV10": 1, "energy_eV": {"r²SCAN+rVV10": 4.72, "RPBE": 2.79, "rev-vdW-DF2": 3.57, "HSE06": 4.5}, "methods_on_the_sign": "they agree", "bonds_cut": {"Ge–Ge": 3}, "its_ligands": "It had 1 of its 1 ligand already.", "atoms_tried": 1, "largest_move_of_the_rest_Å": 0.38, "doubts": ["Some of these results are doubtful; see the notes after them."], "notes_on_the_results": {"doubts": ["It has little or no gap in r²SCAN+rVV10, and the mesh was chosen for a slab with one."]}}]}, "the_modified_layer": {"about": "All in r²SCAN+rVV10, as means over each group. For the surface's own atoms, two numbers are the values before and after the modification. Bonds are judged by distance. A back bond joins two of the starting surface's atoms, other than H and terminal groups, and counts as broken once it's 25% longer or another atom has gone into it. ICOHP (more negative for a stronger covalent bond, and not a bond energy) and the bond order ICOBI come from our DFT code's own, still provisional projection, and compare only between bonds of the same elements. Bader's charges are left out where their basins are in doubt. Löwdin's depend on the projection, and show only trends.", "added_atoms": [{"atoms": "4 Cl, bonded to 1 Ge", "height_over_those_Å": 0.98, "Bader_charge_e": -0.54, "Löwdin_charge_e": -0.21, "Cl–Ge": {"length_Å": 2.169, "range_Å": [2.13, 2.22], "ICOHP_eV": -6.15, "ICOBI": 0.84}}], "lowest_and_highest_added_atom_over_the_starting_top_Å": [-3.5, 2.86], "mean_distance_to_the_nearest_like_added_atom_Å": {"Cl": 3.38}, "the_surface's_atoms": [{"atoms": "1 Ge, bonded to 1 Cl of the added atoms", "rise_Å": -0.32, "Bader_charge_e": [-0.01, 0.38], "change_of_Löwdin_charge_e": 0.26, "back_bonds_an_atom": {"before": 4.0, "kept": 3.0, "broken": 1.0}, "kept_back_bonds": {"to": "Ge", "length_Å": [2.45, 2.429], "ICOHP_eV": [-5.23, -5.37], "ICOBI": [0.887, 0.88]}}, {"atoms": "1 lifted Ge, bonded to 1 Cl of the added atoms", "rise_Å": 2.38, "Bader_charge_e": [-0.01, 0.61], "change_of_Löwdin_charge_e": 0.33, "back_bonds_an_atom": {"before": 4.0, "kept": 3.0, "broken": 1.0}, "kept_back_bonds": {"to": "Ge", "length_Å": [2.436, 2.501], "ICOHP_eV": [-5.28, -4.84], "ICOBI": [0.861, 0.782]}}, {"atoms": "1 lifted Ge, bonded to 2 Cl of the added atoms", "rise_Å": 4.08, "Bader_charge_e": [0.52, 1.48], "change_of_Löwdin_charge_e": 0.47, "back_bonds_an_atom": {"before": 3.0, "kept": 1.0, "broken": 2.0}, "kept_back_bonds": {"to": "Ge", "length_Å": [2.437, 2.487], "ICOHP_eV": [-5.28, -4.83], "ICOBI": [0.861, 0.751]}}], "broken_back_bonds_in_the_cell": 3}, "levels_eV": {"about": "The edges are the highest filled and lowest empty levels on the mesh, from the vacuum over the top face. The whole slab's are often states of its untreated back, so the upper half's take only levels with a third or more of their weight above about the starting slab's middle, and can jump by 1 eV or more as a level crosses that share. They are a thin slab's, which may be surface states, and aren't the bulk's ionisation energy or electron affinity.", "edges": {"r²SCAN+rVV10": {"before": {"whole_slab": [-6.13, -5.42], "upper_half": [-6.13, -5.42]}, "after": "little or no gap, with the Fermi level at -6.36"}, "HSE06": {"before": {"whole_slab": [-6.38, -5.29], "upper_half": [-6.38, -5.29]}, "after": {"whole_slab": [-6.65, -6.29], "upper_half": [-6.65, -6.29]}}}, "rise_of_the_vacuum_level_over_the_held_atoms'_potential": {"r²SCAN+rVV10": 0.27, "RPBE": 0.27, "rev-vdW-DF2": 0.27, "HSE06": 0.28}}, "other_structures": {"others_that_r²SCAN+rVV10_relaxed_to_within_0.01_to_0.2_eV_a_cell": 0}, "structure": {"about": "Relaxed in r²SCAN+rVV10, in Cartesian Å, and without its 27 deepest atoms.", "cell": [[12.0, 0.0, 0.0], [-6.0, 10.392, 0.0], [0.0, 0.0, 30.0]], "added": ["Cl -0.32 2.50 15.86", "Cl -4.59 9.92 15.62", "Cl 3.37 0.36 12.51", "Cl 2.19 1.05 9.50"], "others": ["Cl 3.12 2.48 15.62", "Ge 1.33 1.54 14.92", "Cl 4.75 9.94 13.21", "Cl 1.77 4.78 13.21", "Cl 4.44 6.68 13.03", "Cl -3.93 7.13 12.99", "Cl 5.86 3.30 12.99", "Cl -1.90 3.41 12.98", "Cl -0.34 7.30 12.95", "Cl 7.51 0.11 12.95", "Ge 1.48 1.46 12.44", "Ge 11.74 0.02 11.34", "Ge 1.86 3.68 11.34", "Ge 4.19 6.82 10.90", "Ge 5.88 3.19 10.84", "Ge -3.82 7.17 10.84", "Ge -0.01 7.04 10.83", "Ge 1.90 10.34 10.83", "Ge 9.90 3.52 10.83", "Ge 2.14 8.00 10.19", "Ge 6.08 8.22 10.15", "Ge 3.93 4.48 10.15", "Ge 7.89 4.68 10.13", "Ge -0.07 4.67 10.12", "Ge 9.93 1.19 10.12", "Ge 5.73 0.75 10.02", "Ge -1.78 8.52 10.02", "Ge 2.03 8.07 7.70", "Ge 6.00 8.13 7.68", "Ge 3.96 4.60 7.68", "Ge 7.98 4.63 7.67", "Ge 0.01 4.64 7.66", "Ge 9.98 1.14 7.66", "Ge 5.99 1.11 7.62", "Ge -1.96 8.11 7.62", "Ge 2.01 1.15 7.29", "Ge 5.98 5.79 6.84", "Ge -2.01 5.77 6.82", "Ge 7.99 2.32 6.82", "Ge 2.00 5.78 6.80", "Ge 4.00 9.23 6.80", "Ge -0.06 2.34 6.80", "Ge 0.04 9.22 6.77", "Ge 4.06 2.33 6.76", "Ge -3.99 9.18 6.76"]}, "notes_on_the_results": {"doubts": ["It has little or no gap in r²SCAN+rVV10, and the mesh was chosen for a slab with one."]}, "run_times": ["r²SCAN+rVV10 relaxation of the starting surface in our DFT code, with other functionals' single points (72 atoms): 1,646 s on 16 vCPUs (AMD EPYC 9755).", "r²SCAN+rVV10 relaxations of a gas in our DFT code, with other functionals' single points, 8 runs (1 to 5 atoms): 29 to 517 s each on 8 vCPUs (AMD EPYC).", "relaxations with the treatment undone, on the learned potential PET-MAD-S (1.6): 30 s on 16 vCPUs (Intel Xeon 6975P-C).", "r²SCAN+rVV10 relaxations of the surfaces that products leave behind, in our DFT code, with other functionals' single points, 2 runs (70 to 71 atoms): 3,353 to 7,337 s each on 16 vCPUs (AMD EPYC, Intel Xeon 6975P-C).", "HSE06 single points in our DFT code, from r²SCAN+rVV10's states, 2 runs (70 to 72 atoms): 119 to 174 s each on one H100.", "basin hopping on the learned potentials PET-MAD-XS and PET-MAD-S (1.6), 2 runs (76 atoms): 522 to 744 s each on 16 vCPUs (AMD EPYC, Intel Xeon).", "random changes to structures, with no calculation: 7 s on 4 vCPUs (AMD EPYC).", "relaxations with a learned potential, and not DFT, 2 runs (76 atoms): 1 to 39 s each on one shared H100.", "r²SCAN+rVV10 relaxations of a coverage's candidates in our DFT code, with other functionals' single points (76 atoms): 3,796 s on 16 vCPUs (Intel Xeon)."]}